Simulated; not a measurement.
{"formula": "MnSeO4", "space_group": "Cmcm", "property": "core-level binding energy in X-ray photoemission", "of": {"line": "Se 3d5/2"}, "method": {"name": "r²SCAN+U (U = 1.7 eV on Mn) without the valence electrons' spin–orbit coupling, with a core electron taken out of one atom in a supercell of 48 atoms, and the valence electrons relaxed (ΔSCF)", "program": "our DFT code", "known_error": "We have set no line with a U against a measurement. Without one, r²SCAN's own energies in crystals with a gap were usually too high, by up to 1.3 eV for a 1s line and 3.8 for others."}, "notes": ["The spins were started in the crystal's antiferromagnetic order.", "Counted from the valence band's top, an energy tells as much of that top as of the atom's charge, and a spectrum that is counted from the Fermi level would lie higher.", "The energies are the calculation's own, with no measured line to set their scale. In the supercell, our DFT code's search for a lower state of the electrons was off. Satellites, vibrations and surfaces are left out.", "The remaining notes are on the crystal's structure and ground state.", "In our tests on oxides of divalent Mn or Ni, the gap in r²SCAN with a U was mostly too narrow, by up to 1.8 eV.", "r²SCAN+U can choose the wrong magnetic order, or give one to a crystal that really has none."], "structure": {"cell": {"a": 5.565, "b": 8.361, "c": 6.816}, "sites": [["Mn", "4a", 0, 0, 0], ["Se", "4c", 0, 0.3539, 0.25], ["O", "8f", 0, 0.2485, 0.0489], ["O", "8g", 0.2436, 0.4706, 0.25]], "relaxed_in": "r²SCAN+U (U = 1.7 eV on Mn)", "starting_structure": "a calculated one from the Materials Project"}, "values": {"binding_energy_from_the_valence_band_top_eV": 58.98, "counted_from": "the valence band's top"}, "ground_state": {"method": "r²SCAN+U", "program": "our DFT code", "energy_above_hull_meV_per_atom": 60, "magnetic_order": "antiferromagnetic"}, "repeats": [{"of": "a core-hole calculation", "report": ["By VASP in r²SCAN+U, with a hole in the same supercell, the binding energies of Se 3d5/2 are Se 58.78 eV. VASP gives no absolute energies, so one constant is added to its own, which makes the codes agree for a small cell of BeSe. That constant, and any corrections for the k-points and the hole's images, aren't checked."], "run_times": {"this_calculation": ["Our DFT code, r²SCAN ΔSCF core-level binding energy from a ground state and a spin-polarised core-hole run (16 atoms, 2×2×2 k-mesh): 3 s on 16 vCPUs (AMD EPYC)."]}}], "notes_on_the_results": {"notes": ["The same calculation in plain r²SCAN gives 59.43 eV.", "The hole leaves the supercell charged. Our DFT code adds 0.70 eV for its periodic images, with the electrons' permittivity of 3.3 to 3.6 that it gives in PBEsol+U."]}, "run_times": {"this_property": ["Our DFT code, r²SCAN+U single point (12 atoms, 36 k-points, spin-polarised): 10 s on 4 vCPUs (AMD EPYC).", "Our DFT code, PBEsol+U DFPT permittivity and Born charges with their ground state (12 atoms, 144 k-points, further k-points of its own for the field's response, spin-polarised): 41 s on 16 vCPUs (AMD EPYC).", "pydefect, image-charge correction: 1 s on 4 vCPUs (AMD EPYC).", "Our DFT code, r²SCAN+U ΔSCF core-level binding energy from a ground state and a core-hole run (48 atoms, 9 k-points, spin-polarised): 57 s on 16 vCPUs (AMD EPYC).", "Our DFT code, r²SCAN single point (12 atoms, 36 k-points, spin-polarised): 9 s on 4 vCPUs (AMD EPYC).", "Our DFT code, r²SCAN ΔSCF core-level binding energy from a ground state and a core-hole run (48 atoms, 9 k-points, spin-polarised): 56 s on 16 vCPUs (AMD EPYC).", "Together these used 42 vCPU-minutes."]}}